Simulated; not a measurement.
{"formula": "Sc6TeO12", "space_group": "R-3", "property": "Seebeck coefficient against doping and temperature", "of": {"carriers": "holes"}, "method": {"name": "Boltzmann equation at a constant relaxation time, on HSE06's bands with spin–orbit coupling, as our own script fitted them to its levels and r²SCAN's", "program": "The DFT code and BoltzTraP2 26.3.1"}, "notes": ["BoltzTraP2 interpolated the bands from 118 k-points that symmetry leaves distinct, and misses further points near the edges by about 3 meV.", "Each mass is that of one parabolic band with as many holes and the same conductivity or Seebeck coefficient.", "The values without an axis are for grains of all orientations side by side.", "While one sign of carrier conducts, the coefficient depends on how the relaxation time changes with energy, and not on its length. The second set of values has scattering in proportion to the density of states, which in doped crystals missed measurements by more, nearly always falling short, and sometimes had the wrong sign.", "Doping only moves the Fermi level in the static crystal's bands, which is crude at 10²¹ per cm³. Phonon drag and polarons are left out, and whether the crystal can be so doped or so heated isn't calculated.", "The remaining notes are on the crystal's structure and ground state.", "The gap in r²SCAN is typically 20 to 30% too narrow, by our tests."], "caution": "Some of these results are doubtful; see the notes after them.", "structure": {"cell": {"a": 9.253, "c": 8.734}, "sites": [["Sc", "18f", 0.0342, 0.2491, 0.64], ["Te", "3a", 0, 0, 0], ["O", "18f", 0.0252, 0.2182, 0.3959], ["O", "18f", 0.0286, 0.1881, 0.8821]], "relaxed_in": "r²SCAN", "starting_structure": "a calculated one from the Materials Cloud three-dimensional crystals database, as copied in the data set Massive Atomic Diversity"}, "values": {"net_doping_per_cm3": [1e+18, 1e+19, 1e+20, 1e+21], "seebeck_coefficient_microvolt_per_K": {"300 K": [732, 534, 342, 178], "600 K": [835, 636, 439, 245], "900 K": [871, 673, 475, 277]}, "seebeck_coefficient_with_scattering_by_density_of_states_microvolt_per_K": {"300 K": [594, 397, 207, 73], "600 K": [748, 550, 354, 178], "900 K": [822, 624, 426, 237]}, "seebeck_coefficient_by_axis_microvolt_per_K": {"a": {"300 K": [793, 595, 400, 213], "600 K": [859, 661, 463, 264], "900 K": [883, 685, 486, 287]}, "c": {"300 K": [679, 481, 289, 127], "600 K": [791, 592, 395, 205], "900 K": [844, 646, 448, 253]}}, "conductivity_over_relaxation_time_1e18_per_ohm_m_s": {"300 K": [0.0071, 0.071, 0.69, 5.8], "600 K": [0.0048, 0.048, 0.48, 4.5], "900 K": [0.0039, 0.039, 0.39, 3.7]}, "conductivity_over_relaxation_time_by_axis_1e18_per_ohm_m_s": {"a": {"300 K": [0.0049, 0.049, 0.49, 5.1], "600 K": [0.0046, 0.046, 0.46, 4.6], "900 K": [0.0041, 0.041, 0.41, 4.0]}, "c": {"300 K": [0.012, 0.11, 1.1, 7.1], "600 K": [0.0051, 0.051, 0.51, 4.4], "900 K": [0.0035, 0.035, 0.35, 3.2]}}, "fermi_level_below_the_valence_band_top_eV": {"300 K": [-0.15, -0.09, -0.02, 0.05], "600 K": [-0.37, -0.25, -0.13, -0.01], "900 K": [-0.62, -0.44, -0.26, -0.07]}, "conductivity_mass_in_electron_masses": {"300 K": [4.0, 4.0, 4.1, 4.9], "600 K": [5.9, 5.9, 5.9, 6.3], "900 K": [7.2, 7.2, 7.3, 7.5]}, "seebeck_mass_in_electron_masses": {"300 K": [6.3, 6.4, 6.6, 7.9], "600 K": [7.0, 7.0, 7.0, 7.0], "900 K": [6.2, 6.2, 6.2, 6.1]}, "highest_power_factor_over_relaxation_time_1e10_W_per_m_K2_s": {"300 K": 18, "600 K": 27, "900 K": 29}, "doping_at_that_power_factor_per_cm3": {"300 K": 1e+21, "600 K": 1e+21, "900 K": 1e+21}, "seebeck_coefficient_at_that_power_factor_microvolt_per_K": {"300 K": 178, "600 K": 245, "900 K": 277}, "gap_of_these_bands_eV": 5.41}, "ground_state": {"method": "r²SCAN", "program": "dft", "energy_above_hull_meV_per_atom": 0, "magnetic_order": "none"}, "notes_on_the_results": {"notes": ["The bands are r²SCAN's, corrected by a fit to HSE06's own levels at 36 k-points. Near the edges the fit misses a point that is left out of it by about 3 meV, on average.", "The bands have a gap of 5.41 eV, against a gap of 4.31 eV in r²SCAN with spin–orbit coupling.", "Within 0.3 eV of their top, the valence bands have maxima at Γ (one valley), at a point near k = (0.58, −0.35, 0.18) (6 valleys, 0.13 eV lower), at a point near k = (0.7, −0.52, 0.37) (6 valleys, 0.23 eV lower) and at Γ (one valley, 0.26 eV lower). Here k is in the reciprocal axes of the conventional cell. Valleys with a barrier of under 15 meV between them count as one.", "The highest power factor is sought among the dopings of 10¹⁷ to 10²¹ per cm³ that give the coefficient the carriers' own sign, and leave the Fermi level within 0.5 eV of the gap. At 300, 600 and 900 K it is still rising at one of those limits."], "on_the_method": {"known_error": "In our only tests with gaps over 1 eV in r²SCAN, on three oxides and TiCoSb, whose gaps reach 2.2 eV, it fell short of all 14 measured coefficients, typically by a third."}}, "run_times": {"this_property": ["r²SCAN+SOC single point with band energies, 6 runs (19 atoms, 54 k-points): from 9 s (bands at 3 k-points) to 33 s (bands at 62 k-points) on 16 vCPUs (AMD EPYC), summing to 2.0 min.", "Gaussian-process model of a hybrid's correction to the bands, 3 runs: 1 to 2 s each on 4 vCPUs (AMD EPYC), summing to 5 s.", "HSE06+SOC single point with band energies, 3 runs (19 atoms, 3×3×3 k-mesh, light settings): from 2.0 min (bands at 9 k-points) to 2.3 min (bands at 12 k-points) on 16 vCPUs (AMD EPYC), summing to 6.4 min.", "BoltzTraP2, band interpolation and Boltzmann transport (19 atoms, 13 bands, 118 irreducible k-points): 5 s on 4 vCPUs (AMD EPYC).", "BoltzTraP2, band interpolation and search for valleys (19 atoms, 13 bands, 118 irreducible k-points): 2 s on 4 vCPUs (AMD EPYC).", "Together these used 2.3 vCPU-hours."]}}